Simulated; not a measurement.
{"formula": "TiP2", "space_group": "Pnma", "property": "surface energy and work function", "of": {"face": "(0 0 1)", "terminations": ["P, with P at 0.66 Å beneath it as cut", "P, with Ti at 0.24 Å beneath it as cut"]}, "method": {"name": "r²SCAN on a slab", "program": "dft", "known_error": "In our r²SCAN tests, work functions were 0.2 eV too low on average and up to 0.7 (37 faces of 16 crystals), and five elements' mean surface energies within 21% of measurement; compounds' are untested."}, "notes": ["The surface stress is rough: in our test on one face of a metal, it went from 0.8 to 1.9 N/m with the mesh and the thickness.", "The cut breaks 29.1 Ti–P (2.53 to 2.66 Å) and 9.7 P–P (2.58 Å) bonds per nm², for the two new faces together.", "The slab's two sides differ, so its energy and stress are their means, and any pair of numbers is in the order of the terminations.", "The slab is bare and stoichiometric. A learned potential (PET-OMat) chose its cut and starting positions, from which r²SCAN relaxed it, with its middle held. A reconstruction may have been missed, and no other thickness was tried."], "caution": "Some of these results are doubtful; see the notes after them.", "structure": {"cell": {"a": 6.158, "b": 3.351, "c": 8.268}, "sites": [["Ti", "4c", 0.2329, 0.25, 0.166], ["P", "4c", 0.0884, 0.25, 0.8624], ["P", "4c", 0.1208, 0.25, 0.46]], "relaxed_in": "r²SCAN", "starting_structure": "a calculated one from the Materials Project", "slab": {"atoms": 24, "thickness_A": 16.5, "surface_cell": {"a": 3.35, "b": 6.16, "gamma": 90.0}}}, "values": {"mean_surface_energy_J_per_m2": 1.27, "work_function_eV": [5.45, 4.48], "mean_tensile_surface_stress_averaged_over_directions_N_per_m": 2.1, "outer_atoms_move_out_from_slab_middle_A": [{"P": 0.11}, {"P": 0.08}]}, "ground_state": {"method": "r²SCAN", "program": "dft", "energy_above_hull_meV_per_atom": 0, "magnetic_order": "none"}, "notes_on_the_results": {"notes": ["Relaxing moves P atoms by up to 1.2 Å, so the values are of a face that has rearranged, and may no longer end as it was cut.", "Another cut of this face gives 1.3 J/m², as the mean of its two sides."]}, "run_times": {"this_property": ["The learned potential PET-OMat, first guess at the structure, which DFT may not use (12 atoms): 12 s on 4 vCPUs (AMD EPYC).", "The learned potential PET-OMat, screening and relaxations of candidate slabs, 3 runs (at most 112 atoms): from 42 s (1 face) to 4.3 min (14 faces) on 16 vCPUs (AMD EPYC), summing to 5.9 min.", "r²SCAN relaxation in a fixed cell, 5 runs (cell with vacuum): from 23 s (24 atoms, 55 k-points, 6 steps) to 86 s (48 atoms, 33 k-points, 6 steps) on 16 vCPUs (AMD EPYC), summing to 4.9 min.", "r²SCAN single point, 9 runs: from 11 s (12 atoms, 1,224 k-points) to 83 s (48 atoms, 85 k-points, cell with vacuum) on 16 vCPUs (AMD EPYC), summing to 4.8 min.", "Together these used 4.2 vCPU-hours.", "These runs were for 5 cuts of its faces together."]}}